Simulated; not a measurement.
{"formula": "K2Li2NpO4", "space_group": "C2/m", "property": "band gap", "method": {"name": "HSE06, without phonons or spin–orbit coupling", "program": "dft", "known_error": "We have no test on such magnets, and in our tests on four magnetic dioxides of actinides HSE06 missed the measured gap by 0.3 eV on average."}, "notes": ["Whether the gap is direct is judged in the zone of the magnetic cell, which is twice as large as the crystal's primitive cell and folds its bands.", "Spin–orbit coupling, which is left out, splits a partly filled f shell, and may change this gap markedly.", "The remaining notes are on the crystal's structure and ground state.", "A partly filled 5f shell has several states in r²SCAN, and a calculation can end in one that is up to 0.1 eV per atom above the lowest, with another gap and another ranking of the magnetic orders.", "The ground state's moments on neptunium are the spins alone, without the orbital moments that spin–orbit coupling brings. The real moments on neptunium, and their order, may be quite different, or they may vanish.", "r²SCAN puts the filled 5f levels of neptunium too high and the empty ones too low, so the real gap may be much wider than r²SCAN's, as it was by 1.5 to 2 eV in our tests of three dioxides.", "r²SCAN can choose the wrong magnetic order, or give one to a crystal that really has none."], "structure": {"cell": {"a": 12.398, "b": 3.485, "c": 6.447, "beta": 112.24}, "sites": [["K", "4i", 0.1397, 0, 0.5683], ["Li", "4i", 0.3165, 0, 0.0202], ["Np", "2a", 0, 0, 0], ["O", "4i", 0.1938, 0, 0.1362], ["O", "4i", 0.4824, 0, 0.2153]], "relaxed_in": "r²SCAN", "starting_structure": "a calculated one from the Alexandria database"}, "values": {"band_gap_eV": 3.58, "gap_type": "indirect", "least_direct_gap_eV": 3.62, "band_gap_with_spin_orbit_eV": null}, "ground_state": {"method": "r²SCAN", "program": "dft", "energy_above_hull_meV_per_atom": 26, "band_gap_eV": 1.54, "band_gap_with_spin_orbit_eV": 1.41, "magnetic_order": "antiferromagnetic"}, "notes_on_the_results": {"notes": ["HSE06 with spin–orbit coupling isn't set up here for magnets. The change that the coupling makes in r²SCAN would leave a gap of 3.44 eV, but what it does to this partly filled shell there needn't hold in HSE06."]}, "run_times": {"this_property": ["HSE06 single point with band energies, 2 runs (18 atoms, 36 k-points, bands at 6 k-points, spin-polarised): 11 to 17 min each on 16 vCPUs.", "PBEsol+U single point, 2 runs (18 atoms, 12 k-points, spin-polarised): 11 s to 2.0 min each on 4 vCPUs (Intel Xeon).", "PBEsol+U search for the lowest filling of the orbitals (18 atoms, 12 k-points, spin-polarised, light settings): 3.4 min on 4 vCPUs (Intel Xeon).", "Together these used 7.7 vCPU-hours."]}}